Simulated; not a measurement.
{"material": "A free film of layered hexagonal (P6₃/mmc) ZnO with (0001) faces, 5 layers of cations thick, at its crystal's own lattice, bare", "series": ["A free film of layered hexagonal (P6₃/mmc) ZnO with (0001) faces, at its crystal's own lattice, bare. What changes is the thickness.", "A free film of a compound in the phase layered hexagonal (P6₃/mmc) with (0001) faces, 5 layers of cations thick, at its crystal's own lattice, bare. What changes is the compound."], "method": "Plane-wave PAW DFT in VASP 6.6.1, with static nuclei and a 600 eV cutoff, on a neutral periodic film of Zn5O5 with 14 Å of vacuum and a dipole correction. It was cut from the crystal's r²SCAN+rVV10 structure (indexed on a cell of 3.418, 3.418 and 4.447 Å at 90.0°, 90.0° and 120.0°), with a face of 3.418 × 3.418 Å at 60.0°. Energies are on a 3×6 k-mesh that is shifted off Γ. Levels are on a 6×6 one with Γ, which can miss a band's edge, and so are HSE06's energies, as differences from r²SCAN+rVV10's. One-shot HSE06 is HSE06's energy and levels on r²SCAN+rVV10's orbitals, without self-consistency. There is no vibrational energy, substrate or electrode. The learned potential PET-MAD, with an electrostatic term of ours, relaxed 119 arrangements of a face on 1 cut between the layers of cations, with the inside held, and then 10 whole films. With its steps, r²SCAN+rVV10 relaxed 1 structure. No larger cell was searched, and no other phase unless the film fell into it. Every atom was free, with no symmetry. The other functionals' values are single points on that structure and on its crystal's. By our own marks, a film keeps its phase if at most a twentieth of its middle layers' bonds break, as few are new, and as vectors they lie within 0.28 Å of the crystal's on average. A bond that moves by over 1.2 Å counts as broken.", "known_errors": ["r²SCAN+rVV10's bare surface energies, as means over Wulff shapes, against 17 measured on oxides, nearly all by calorimetry on powders: 28% off on average (our mark is 25%), and 7 are too large in size; the changes between them are 79% off (mark 50%), and 37 of 49 go the right way. This missed our marks. The measurements disagree too: monoclinic ZrO2 has 3.45 J/m² by its heat of solution (Radha et al., 2009), and 1.93 by that of adsorbing water (Drazin and Castro, 2015).", "r²SCAN+rVV10's shifts of the outer atoms, against 18 from diffraction on TiO2, Al2O3, MgO and ZnO: 64% off on average (our mark is 40%), and 12 are too large in size; 16 of 18 have the right sign. This missed our marks.", "The crystals' ionisation energies in HSE06, one-shot or self-consistent, against 9 from photoemission on oxides and GaN: 7% off on average (our mark is 10%), and 3 are too large in size; the changes between them are 71% off (mark 50%), and 24 of 27 go the right way. This missed our marks.", "A search with twice the effort, from another seed, found a lower form, by over 0.02 J/m², in 0 of 40 bare films that keep their phase. The largest gain was 0.00 J/m², or 0% of their mean surface energy.", "The records give the forms so found, but a film with no such start may have missed as much.", "In PBEsol, Quantum ESPRESSO's energies for each area differ from VASP's by 1.1% on average, in 82 of our bare films.", "On average over the 27 of our bare ZnO films that had both, one-shot HSE06 differs from self-consistent HSE06 by 0.4% in the energy for each area, +0.32 eV (+5.0%) in the ionisation energy and +0.09 eV (+3.4%) in the gap."], "thickness_at_the_crystal's_density_nm": 1.11, "r²SCAN+rVV10_phase": "Of the 15 bonds that its middle has as cut, it has broken 0, and it has made 0 new. As vectors they lie 0.01 Å from the crystal's. The coordination there is 4.5. So it keeps its phase.", "energies": {"about": "The film's energy over that of its crystal, for the area of its two faces, so it's their mean.", "surface_energy_J_per_m2": {"r²SCAN+rVV10": 0.738, "r²SCAN": 0.54, "PBEsol": 0.468, "LDA": 0.653, "one-shot HSE06": 0.377, "HSE06": 0.377, "spread_as_percent_of_the_main_value": 49}, "the_compound's_usual_phase": "wurtzite (P6₃mc)", "the_film's_energy_over_that_phase's_crystal_meV_per_cation": {"r²SCAN+rVV10": 293.2, "r²SCAN": 254.8, "PBEsol": 240.8, "LDA": 288.6, "one-shot HSE06": 225.5, "HSE06": 227.4}, "its_own_crystal's_part_of_that_meV_per_cation": {"r²SCAN+rVV10": 106.9, "r²SCAN": 118.4, "PBEsol": 122.7, "LDA": 123.7, "one-shot HSE06": 130.2, "HSE06": 132.1}}, "r²SCAN+rVV10_stress": {"about": "The film's stress beyond its crystal's, as the mean of its two faces. It's positive where a face would shrink, and x is along the cell's first axis.", "surface_stress_N_per_m": {"xx": 2.85, "yy": 2.85, "xy": 0.0}}, "levels_eV": {"the_top's_vacuum_over_the_bottom's": {"r²SCAN+rVV10": 0.0, "r²SCAN": 0.0, "PBEsol": 0.0, "LDA": 0.0, "HSE06": 0.0}, "about_the_edges": "Against the vacuum beside each face. The film's own edges are its last filled and first empty levels, wherever in the film they lie. The crystal's edges are those of the bulk, placed by the mean potential at the middle layers' cations, so they leave out surface states and confinement.", "the_film's_own_edges": {"r²SCAN+rVV10": {"top": {"ionisation_energy": 5.78, "electron_affinity": 4.12}, "bottom": {"ionisation_energy": 5.78, "electron_affinity": 4.12}, "gap": 1.66}, "one-shot HSE06": {"top": {"ionisation_energy": 6.82, "electron_affinity": 3.81}, "bottom": {"ionisation_energy": 6.83, "electron_affinity": 3.81}, "gap": 3.02}, "HSE06": {"top": {"ionisation_energy": 6.49, "electron_affinity": 3.55}, "bottom": {"ionisation_energy": 6.49, "electron_affinity": 3.55}, "gap": 2.94}}, "the_crystal's_edges": {"r²SCAN+rVV10": {"top": {"ionisation_energy": 5.69, "electron_affinity": 4.27}, "bottom": {"ionisation_energy": 5.69, "electron_affinity": 4.27}, "gap": 1.41}, "one-shot HSE06": {"top": {"ionisation_energy": 6.68, "electron_affinity": 3.95}, "bottom": {"ionisation_energy": 6.69, "electron_affinity": 3.95}, "gap": 2.74}, "HSE06": {"top": {"ionisation_energy": 6.36, "electron_affinity": 3.66}, "bottom": {"ionisation_energy": 6.36, "electron_affinity": 3.66}, "gap": 2.7}}}, "r²SCAN+rVV10_structure": {"about": "Coordinations are Hoppe's effective ones, with their weighted bond lengths. An anion's charge is Bader's, with its hydrogens'. A face's anions are those down to 1.2 Å under its outer layer of cations.", "space_group_within_0.05_A": "P-6m2", "its_cut_leaves_two_like_faces": true, "the_crystal": {"coordination": 4.4, "bond_A": 2.027, "bader_charge_e": 1.29, "anions": ["2 O on 5 cations at 2.07 Å, -1.29 e"]}, "layers_of_cations_from_the_top": {"coordination": [3.7, 4.4, 4.5, 4.4, 3.8], "bond_A": [2.002, 2.027, 2.027, 2.027, 2.002], "bader_charge_e": [1.27, 1.29, 1.3, 1.29, 1.27]}, "spacings_between_them_A": [2.175, 2.231, 2.23, 2.175], "their_changes_from_the_crystal's_percent": [-2.2, 0.3, 0.3, -2.2], "each_face's_anions_and_any_foreign_ones_inside": {"top": ["1 O on 4 cations at 2.04 Å, -1.26 e"], "bottom": ["1 O on 4 cations at 2.04 Å, -1.26 e"]}, "cell_A": [[3.418, 0.0, 0.0], [1.709, 2.96, 0.0], [0.0, 0.0, 22.9]], "fractional_positions": {"O": "0.6657 0.6654 0.6948; 0.3318 0.3325 0.5968; 0.6644 0.6667 0.5000; 0.3306 0.3341 0.4032; 0.6635 0.6682 0.3052", "Zn": "0.3324 0.3320 0.6924; 0.6650 0.6658 0.5974; 0.3309 0.3334 0.5000; 0.6638 0.6675 0.4026; 0.3300 0.3350 0.3076"}}, "run_times": ["a crystal's r²SCAN+rVV10 relaxation in VASP, with steps from PET-MAD, 2 runs (4 atoms): 283 to 322 s each on 8 vCPUs (AMD EPYC).", "a search of the faces with the learned potential PET-MAD, 2 runs (10 atoms): 51 to 59 s each on 16 vCPUs (AMD EPYC).", "a film's r²SCAN+rVV10 relaxation in VASP, with steps from PET-MAD (10 atoms): 310 s on 8 vCPUs (AMD EPYC).", "a film's single points in VASP, in r²SCAN+rVV10, r²SCAN, PBEsol and the LDA, with Bader's charges by critic2 (10 atoms): 384 s on 8 vCPUs (Intel Xeon).", "a film's one-shot HSE06 single point in VASP, after one in r²SCAN+rVV10 (10 atoms): 343 s on 8 vCPUs (Intel Xeon).", "a film's HSE06 single point in VASP, after one in r²SCAN+rVV10 (10 atoms): 2,994 s on 16 vCPUs (AMD EPYC).", "a crystal's single points in VASP, in r²SCAN+rVV10, r²SCAN, PBEsol and the LDA, with Bader's charges by critic2, 3 runs (4 atoms): 138 to 258 s each on 8 vCPUs (AMD EPYC, Intel Xeon).", "a crystal's one-shot HSE06 single point in VASP, after one in r²SCAN+rVV10, 3 runs (4 atoms): 210 to 370 s each on 8 vCPUs (AMD EPYC, Intel Xeon).", "a crystal's HSE06 single point in VASP, after one in r²SCAN+rVV10, 3 runs (4 atoms): 1,838 to 2,383 s each on 32 vCPUs (AMD EPYC, Intel Xeon)."]}